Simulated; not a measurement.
{"formula": "Sr3CaMg", "space_group": "C2/m", "property": "magnetic ground state among collinear orders", "method": {"name": "r²SCAN", "program": "dft", "known_error": "On metals with no moment on V to Ni or in an f shell in our tests, it told rightly whether a magnet has a net moment or is an antiferromagnet in 4 of 7, gave moments to 7 of 18 that have no magnetic order, and made weak magnets' moments several times too large. Its competing phases and elements may have used any of our builds. Put on one zero, their energies agreed within 0.13 meV per atom in nine of ten, but about one magnetic run in fifty ended in another state."}, "notes": ["The moments are spins alone, and a site's is that within a sphere whose radius is about 0.4 of its atom's shortest bond.", "A label such as Sr2 counts that element's sites, in the structure's order."], "caution": "Some of these results are doubtful; see the notes after them.", "structure": {"cell": {"a": 22.892, "b": 4.283, "c": 9.623, "beta": 102.35}, "sites": [["Sr", "4i", 0.0001, 0, 0.2929], ["Sr", "4i", 0.1832, 0, 0.3671], ["Sr", "4i", 0.1941, 0, 0.824], ["Ca", "4i", 0.4084, 0, 0.9578], ["Mg", "4i", 0.4005, 0, 0.4427]], "relaxed_in": "r²SCAN", "starting_structure": "a calculated one from the Alexandria database"}, "values": {"magnetic_order": "antiferromagnetic", "kind_of_order_is_decided_in_this_method": true, "net_moment_μB_per_formula_unit": 0.0}, "ground_state": {"method": "r²SCAN", "program": "dft", "energy_above_hull_meV_per_atom": 43}, "notes_on_the_results": {"notes": ["By their coarse meshes of k-points, the list's energies can be several meV off.", "Spins are parallel out to 3.99 Å, and opposed in all of the Ca–Ca pairs at 4.10 Å and in none of the Sr2–Sr2 pairs at 4.14 Å. Only some starts reach its moments, and DFT often gives such a metal moments that the real one lacks, so this one's may not be real.", "This is the lowest state found from seven collinear starts. The list's distances and energies, per magnetic atom, are from rougher runs with fewer k-points, on the structure to which parallel spins first relaxed. With the two compared states relaxed and with the full k-points, this state lies 13.8 meV per magnetic atom below the state without moments. The atoms that count as magnetic here are 1/3 of the Sr and all of the Ca."]}}